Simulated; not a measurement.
{"formula": "TaCoRh", "space_group": "P6_3/mmc", "property": "magnetocrystalline anisotropy and orbital moments", "method": {"name": "r²SCAN with spin–orbit coupling, in the projected form, by second variation, summed by tetrahedra", "program": "dft", "known_error": "On 20 ferromagnetic metals in our tests, given their measured structures and orders, it had the measured easy direction for 16 and the anisotropy constant within a factor of two for 10, but another order can reverse its sign. r²SCAN has no unique form for spins that can tilt. On 60 random magnets with small cells, in the DFT code but with smearing, older PAW data and coarser k-meshes, the spin–orbit part in its multicollinear form, which we trust less, differed from the projected form's by a median of 21%, and had the other sign for 6. In the projected form, second variation came within 10% of self-consistent runs for 56 of the 58 of those that had both."}, "notes": ["In the calculated order, spins are opposed in all of the Co–Co pairs at 3.61 Å and in none at 4.24 Å. The real crystal's pattern can be another.", "With so heavy an element, second variation can be a third off a self-consistent result.", "The anisotropy is for 0 K, and includes the dipolar energy. We haven't tested the orbital moments against measurements.", "The remaining notes are on the crystal's structure and ground state.", "r²SCAN puts the magnetic metals Cr, Fe and Co too low in energy beside many of their compounds, so one that has been made can seem unstable, most of all where that element is among its competing phases.", "r²SCAN can give a metal moments that are too large, or that the real one lacks, and can choose the wrong order."], "structure": {"cell": {"a": 4.243, "c": 5.296}, "sites": [["Ta", "2c", "1/3", "2/3", 0.25], ["Co", "2d", "1/3", "2/3", 0.75], ["Rh", "2a", 0, 0, 0]], "relaxed_in": "r²SCAN", "starting_structure": "a calculated one from the Alexandria database"}, "values": {"anisotropy_constant_MJ_per_m3": -2.4, "anisotropy_energy_meV_per_magnetic_atom": -0.62, "easy_plane_at_right_angles_to": "c", "direction_is_clear_of_the_k_point_error": true, "orbital_moments_μB": {"spins along c": {"Ta": -0.018, "Co": 0.009}, "spins along a": {"Ta": -0.01, "Co": 0.066}}}, "ground_state": {"method": "r²SCAN", "program": "dft", "energy_above_hull_meV_per_atom": 50, "magnetic_order": "antiferromagnetic"}, "notes_on_the_results": {"notes": ["Spin–orbit coupling is added to the collinear state by second variation. In r²SCAN the spin moments within atomic spheres are Ta ±0.13, Co ±0.95 μB.", "The spins lie in the plane at right angles to c. Along c they cost 0.62 meV per magnetic atom more, so K = −2.40 MJ/m³, to within about 0.15 from the k-points and how they are summed.", "In meV per magnetic atom, the energy along a less that along c is made of −0.54 from spin–orbit coupling in second variation with smearing, −0.08 from removing the smearing and +0.00 from the dipolar fields between the atoms (without a sample's shape). Half the change in each element's spin–orbit energy is Ta −0.06, Co −0.42, Rh −0.08. That splits what two elements cause together equally between them, and would add up to the first part if second order were exact.", "Orbital moments are means over a site's atoms, projected on orthogonalised (Löwdin) atomic orbitals, in second variation, and positive where parallel to the atom's spin.", "The dipolar part is summed over the spin density of the run without spin–orbit coupling. It leaves out each atom's field on itself, taking an atom to be all the points that lie nearest to it.", "In its projected form, r²SCAN sees the spin density only along the direction that is being tested, so a tilt of the spins away from that direction has no exchange field.", "The finest k-mesh has 15,309 points. The directions' energies are summed on it by tetrahedra, which have no smearing but converge more slowly with the k-mesh. The density, the spin and orbital moments and the elements' shares have a Gaussian smearing of 0.1 eV. The PAW data and the cutoff, of 561 eV, are the defaults of the DFT code."]}, "run_times": {"this_property": ["r²SCAN single point (6 atoms, 567 k-points, spin-polarised): 52 s on 4 vCPUs (Intel Xeon).", "NumPy and SciPy, dipolar sum over the spin density: 4 s on 4 vCPUs (Intel Xeon).", "r²SCAN single point with force-theorem magnetic anisotropy, continued from the converged state, 2 runs (6 atoms, 567 k-points, spin-polarised): 7.3 min (4,536-point k-mesh for the non-self-consistent bands) and 15 min (15,309-point k-mesh for the non-self-consistent bands) on 4 vCPUs (Intel Xeon).", "Together these used 94 vCPU-minutes."]}}